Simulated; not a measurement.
{"formula": "Cs2KInAs2", "space_group": "Ibam", "property": "band gap", "method": {"name": "HSE06, without phonons or spin–orbit coupling, but for the values that name the coupling", "program": "dft", "known_error": "In our tests on 150 semiconductors to which it gave 1 to 4 eV, HSE06 missed the measured gap by 0.3 eV on average, and was up to about 1 eV too narrow in ionic ones."}, "notes": ["HSE06's band edges were sought on its k-mesh, at points where the ground state's bands lie at or near their edges, and where its own levels pointed to a narrower gap. So a place that symmetry doesn't fix is usually taken from those bands, and is only rough.", "Coordinates of k are in the reciprocal axes of the conventional cell."], "structure": {"cell": {"a": 7.565, "b": 16.085, "c": 7.07}, "sites": [["Cs", "8j", 0.2511, 0.3241, 0], ["K", "4a", 0, 0, 0.25], ["In", "4b", 0.5, 0, 0.25], ["As", "8j", 0.193, 0.5928, 0]], "relaxed_in": "r²SCAN+rVV10", "starting_structure": "a calculated one from the Open Quantum Materials Database"}, "values": {"band_gap_eV": 1.44, "gap_type": "indirect", "valence_top_at": "near k = (0, 0.58, 0)", "conduction_bottom_at": "Γ", "least_direct_gap_eV": 1.55, "least_direct_gap_at": "Γ", "band_gap_with_spin_orbit_eV": 1.42}, "ground_state": {"method": "r²SCAN+rVV10", "program": "dft", "energy_above_hull_meV_per_atom": 0, "band_gap_eV": 1.13, "magnetic_order": "none"}, "notes_on_the_results": {"notes": ["At their nearest, the two edges' k-points lie 0.23 Å⁻¹ apart.", "The gap with spin–orbit coupling is HSE06's, less the 0.02 eV that the coupling takes from the gap in r²SCAN on this structure."]}, "run_times": {"this_property": ["HSE06 single point with band energies (12 atoms, 32 k-points, bands at 7 k-points): 33 s on 16 vCPUs (Intel Xeon).", "r²SCAN single point, 2 runs (12 atoms): 12 s (24 k-points) and 24 s (96 k-points) on 4 vCPUs (Intel Xeon).", "r²SCAN single point with band energies, 2 runs (12 atoms, 24 k-points): 19 s (bands at 20 k-points) and 26 s (bands at 30 k-points) on 4 vCPUs (Intel Xeon).", "r²SCAN+SOC single point with band energies (12 atoms, 24 k-points, with a search for the band edges over many further k-points): 26 s on 16 vCPUs (Intel Xeon).", "Together these used 21 vCPU-minutes.", "Of these, the runs added for a study of the band edges with spin–orbit coupling (methods run: r²SCAN, r²SCAN+SOC) used 12 vCPU-minutes.", "A calculation may also rest on runs that weren't added for it."]}}